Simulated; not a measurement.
{"formula": "MoP2", "space_group": "Cmc2_1", "property": "surface energy and work function", "of": {"face": "(0 2 1)", "terminations": ["half a plane of P, with P at 0.84 Å and Mo at 1.60 Å beneath it as cut", "half a plane of P, with P at 0.20 Å and P at 1.32 Å beneath it as cut"]}, "method": {"name": "r²SCAN on a slab", "program": "dft", "known_error": "In our r²SCAN tests, work functions were 0.2 eV too low on average and up to 0.7 (37 faces of 16 crystals), and five elements' mean surface energies within 21% of measurement; compounds' are untested."}, "notes": ["The surface stress is rough: in our test on one face of a metal, it went from 0.8 to 1.9 N/m with the mesh and the thickness.", "The cut leaves half of one plane on each side, and a face that ends in a whole plane can have very different values.", "The cut breaks 12.6 Mo–P (2.48 to 2.51 Å), 6.3 P–P (2.16 Å) and 4.2 Mo–Mo (3.26 Å) bonds per nm², for the two new faces together.", "The slab's two sides differ, so its energy and stress are their means, and any pair of numbers is in the order of the terminations.", "The slab is bare and stoichiometric. A learned potential (PET-OMat) chose its cut and starting positions, from which r²SCAN relaxed it, with its middle held. A reconstruction may have been missed, and no other thickness was tried."], "caution": "Some of these results are doubtful; see the notes after them.", "values": {"mean_surface_energy_J_per_m2": 1.61, "work_function_eV": [5.04, 5.56], "mean_tensile_surface_stress_averaged_over_directions_N_per_m": 2.9, "outer_atoms_move_out_from_slab_middle_A": [{"P": -0.89}, {"P": 0.05}]}, "structure": {"cell": {"a": 3.162, "b": 11.197, "c": 5.001}, "sites": [["Mo", "4a", 0, 0.0934, 0], ["P", "4a", 0, 0.2995, 0.1967], ["P", "4a", 0, 0.4311, 0.8808]], "relaxed_in": "r²SCAN", "starting_structure": "a calculated one from the Materials Project", "slab": {"atoms": 48, "thickness_A": 14.9, "surface_cell": {"a": 6.32, "b": 7.67, "gamma": 101.9}}}, "ground_state": {"method": "r²SCAN", "program": "dft", "energy_above_hull_meV_per_atom": 0, "magnetic_order": "none"}, "notes_on_the_results": {"notes": ["Relaxing forms new P–P bonds of 2.35 Å in place of severed ones.", "It moves P atoms by up to 1.3 Å, so the values are of a face that has rearranged, and may no longer end as it was cut.", "Another cut of this face gives 1.71 J/m², as the mean of its two sides.", "The remaining notes are on the crystal's structure and ground state.", "Learned potentials relaxed some other structures of this formula and put them higher, and DFT didn't calculate them, so one may still be lower."]}, "run_times": {"this_property": ["The learned potential PET-OMat, first guess at the structure, which DFT may not use (6 atoms): 9 s on 4 vCPUs (AMD EPYC).", "The learned potential PET-OMat, screening and relaxations of candidate slabs, 3 runs (at most 112 atoms): from 25 s (1 face) to 2.3 min (13 faces) on 16 vCPUs, summing to 3.2 min.", "r²SCAN relaxation in a fixed cell, 5 runs (cell with vacuum): from 16 s (18 atoms, 96 k-points, 6 steps) to 2.8 min (48 atoms, 30 k-points, 6 steps) on 16 vCPUs (AMD EPYC), summing to 6.8 min.", "r²SCAN single point, 3 runs: from 47 s (6 atoms, 2,376 k-points) to 97 s (18 atoms, 198 k-points, cell with vacuum) on 4 vCPUs (Intel Xeon), summing to 3.4 min.", "r²SCAN single point, 6 runs: from 24 s (6 atoms, 2,255 k-points) to 2.0 min (48 atoms, 72 k-points, cell with vacuum) on 16 vCPUs, summing to 6.8 min.", "Together these used 4.7 vCPU-hours.", "These runs were for 5 cuts of its faces together."]}}